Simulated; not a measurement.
{"formula": "La2ZnAl7", "space_group": "P4mm", "property": "orbital make-up of the electronic states", "method": {"name": "r²SCAN, with Löwdin's projections of the states", "program": "our DFT code", "known_error": "In our tests on 61 crystals, our DFT code and VASP agreed within 0.05 eV on a centre and 1 point on a share nine times in ten, but another choice of orbitals often changes a share by 10 to 60% of itself, and typically moves a centre by 0.1 eV, or by 0.3 for an early metal's d and 0.7 for a metal's p."}, "notes": ["Our DFT code projects the states on free atoms' orbitals, made orthogonal by Löwdin's method, and our own script averages over energy, so counts and shares are approximate.", "A shell's centre is the mean energy of the middle 80% of its filled states, over all its element's atoms, and its marks are the means around their 10% and 90% points. Its count includes its share of the bonds, so a formally empty shell has one too.", "In our tests against measurement (in arXiv:1505.05245 and arXiv:2007.11150), r²SCAN put the d states of Zn and Cd 1.6 to 3.2 eV too high.", "Energies are from the Fermi level, and states are counted down to −12 eV, or −17 for La 5d, Zn 3d and Al 3p. A shell may have gaps between its marks, so its centre is a mean and needn't be a level. Weight in a distant band can pull a mark far out, and the centre too.", "Densities of states are of both spins, and are converged to about 5%, except beside narrow peaks and in dips. Those at the Fermi level are averaged over about 0.1 eV, so beside a steep edge they take in its tail.", "The rest of the states lies in shells that aren't named, such as most elements' outer s, or in no orbital, as between the atoms. Most metals' empty p shells aren't projected on, so their neighbours' counts and shares take in part of that weight.", "The d shell of La is wide enough to take in part of the neighbours' states, so its weight in the filled states and at the Fermi level can be too high.", "The f shell of La is empty in the free atom, so its count is mixed in from other states, and its weight in the filled states and at the Fermi level depends much on the projection."], "caution": "The crystal's structure or ground state is in some doubt; see the notes after the results.", "structure": {"cell": {"a": 4.35, "c": 10.987}, "sites": [["La", "1a", 0, 0, 0], ["La", "1b", 0.5, 0.5, 0.499], ["Zn", "1a", 0, 0, 0.382], ["Al", "1a", 0, 0, 0.6077], ["Al", "1b", 0.5, 0.5, 0.1168], ["Al", "1b", 0.5, 0.5, 0.884], ["Al", "2c", 0.5, 0, 0.2554], ["Al", "2c", 0.5, 0, 0.7468]], "relaxed_in": "r²SCAN", "starting_structure": "a guess, made by putting other elements into another crystal's structure, and relaxing or resizing it with learned potentials"}, "values": {"filled_shells": {"La 5d": {"electrons_per_atom": 2.3, "centre_eV": -2.53, "lower_mark_eV": -6.4, "upper_mark_eV": -0.6}, "La 4f": {"electrons_per_atom": 0.2, "centre_eV": -1.45, "lower_mark_eV": -4.5, "upper_mark_eV": -0.1}, "Zn 3d": {"electrons_per_atom": 9.9, "centre_eV": -8.0, "lower_mark_eV": -8.2, "upper_mark_eV": -7.8}, "Al 3p": {"electrons_per_atom": 2.2, "centre_eV": -3.43, "lower_mark_eV": -7.4, "upper_mark_eV": -1.1}}, "states_at_the_fermi_level_per_eV_per_atom": 0.47, "mean_states_per_eV_per_atom_in_ranges_from_the_fermi_level": {"−1.5 to 0 eV": 0.3, "−0.3 to 0 eV": 0.35, "0 to 0.3 eV": 0.51, "0 to 1.5 eV": 0.64}, "shares_at_the_fermi_level_percent": {"Al 3p": 36, "La 5d": 33, "La 4f": 8, "the rest": 23}, "states_at_the_fermi_level_per_eV_per_atom_of_its_element": {"La 5d": 0.79, "La 4f": 0.18, "Zn 3d": 0.014, "Al 3p": 0.24}}, "ground_state": {"method": "r²SCAN", "program": "our DFT code", "energy_above_hull_meV_per_atom": 3, "magnetic_order": "none"}, "notes_on_the_results": {"notes": ["Within 1.5 eV of the Fermi level the density of states, per eV and atom and averaged over about 0.1 eV, is highest (0.90) at the upper end of that range. Within 1.5 eV of the Fermi level it is lowest (0.19) at −0.35 eV.", "The remaining notes are on the crystal's structure and ground state.", "Learned potentials relaxed some other structures of this formula and put them higher, and DFT didn't calculate them, so one may still be lower."]}, "run_times": {"this_property": ["Our DFT code, r²SCAN single point with density of states (10 atoms, 256 k-points, 1,350-point k-mesh for the density of states): 21 s on 16 vCPUs (AMD EPYC)."]}}